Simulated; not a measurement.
{"formula": "AuSn", "space_group": "Fm-3m", "property": "plasma frequency and Fermi velocity", "method": {"name": "r²SCAN", "program": "The DFT code and BoltzTraP2 26.3.1", "known_error": "In our tests on 28 metals, its plasma frequencies missed the measured ones by 13% in the median and were mostly too high, most of all in the magnets Fe and FeSn, at 1.7 and 2.6 times the measured."}, "notes": ["BoltzTraP2 interpolated the bands from 145 irreducible k-points. The sums over the Fermi surface are at 300 K, without spin–orbit coupling. The plasma frequency is Drude's, unscreened. All electrons are taken to have one mean free path λ, which isn't calculated. Correlations that make electrons heavier are left out."], "values": {"plasma_frequency_eV": 10.09, "rms_fermi_velocity_1e5_m_per_s": 14.4, "resistivity_times_mean_free_path_1e-16_ohm_m2": 7.17}, "structure": {"cell": {"a": 5.693}, "sites": [["Au", "4a", 0, 0, 0], ["Sn", "4b", 0.5, 0.5, 0.5]], "relaxed_in": "r²SCAN", "starting_structure": "a calculated one from the Alexandria database"}, "ground_state": {"method": "r²SCAN", "program": "dft", "energy_above_hull_meV_per_atom": 43, "magnetic_order": "none"}, "notes_on_the_results": {"notes": ["On their own k-mesh, these sums have 0.43 states per eV and atom at the Fermi level.", "The remaining notes are on the crystal's structure and ground state.", "The crystal's relaxation began in space group P2_12_12_1 with 16 atoms in the primitive cell, and ended within 0.03 Å of the higher symmetry of space group Fm-3m.", "The crystal lies 43 meV per atom above another structure of this formula, a measured one (COD 1510301) in space group P6_3/mmc."]}, "run_times": {"this_property": ["r²SCAN single point with band energies, 3 runs (2 atoms, 1,024 k-points): from 6 s (bands at 72 k-points) to 8 s (bands at 320 k-points) on 4 vCPUs (AMD EPYC), summing to 21 s.", "BoltzTraP2, band interpolation and Boltzmann transport, 2 runs (2 atoms, 3 bands): 6 s (72 irreducible k-points) and 6 s (145 irreducible k-points) on 4 vCPUs (AMD EPYC).", "Together these used 2.2 vCPU-minutes."]}}